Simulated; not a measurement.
{"formula": "Na4BiIn3S8", "space_group": "R-3m", "property": "electric field gradients and quadrupole couplings", "method": {"name": "r²SCAN", "program": "dft", "known_error": "In our tests on 74 crystals, 83 quadrupole couplings of various elements lay typically 10% from the measured ones, and within 25% four times in five, though small ones can be far off."}, "notes": ["The gradients are for atoms at rest. Vzz is the tensor's principal value of largest size. A coupling is the size of eQVzz/h, for the isotope's tabulated quadrupole moment Q (Stone, IAEA, INDC(NDS)-0833, 2021, and for Bi arXiv:2503.19488). A site's number counts its element's sites in the structure's order. The gradients are calculated with harder PAW data than usual, which can change the gradients at elements other than Bi by about a tenth.", "Spin–orbit coupling is left out, which can move the gradients at and beside Bi and In. In our tests it moved some heavy elements' by next to nothing, and Bi's in Bi₂Se₃ by over half."], "caution": "Some of these results are doubtful; see the notes after them.", "structure": {"cell": {"a": 7.765, "c": 20.01}, "sites": [["Na", "3a", 0, 0, 0], ["Na", "9e", 0.5, 0, 0], ["Bi", "3b", 0, 0, 0.5], ["In", "9d", 0.5, 0, 0.5], ["S", "6c", 0, 0, 0.2393], ["S", "18h", 0.1595, 0.8405, 0.0912]], "relaxed_in": "r²SCAN", "starting_structure": "a calculated one from the Alexandria database"}, "values": {"sites": {"Na1": {"Vzz_1e21_V_per_m2": -0.38, "asymmetry": 0.0, "isotope": "23Na", "quadrupole_coupling_size_MHz": 0.959, "highest_NQR_line_MHz": 0.48}, "Na2": {"Vzz_1e21_V_per_m2": -0.163, "asymmetry": 0.42, "isotope": "23Na", "quadrupole_coupling_size_MHz": 0.409, "highest_NQR_line_MHz": 0.211}, "Bi": {"Vzz_1e21_V_per_m2": 2.33, "asymmetry": 0.0, "Vzz_axis": "along c", "isotope": "209Bi", "quadrupole_coupling_size_MHz": 23.8, "highest_NQR_line_MHz": 3.96}, "In": {"Vzz_1e21_V_per_m2": 1.39, "asymmetry": 0.93, "isotope": "115In", "quadrupole_coupling_size_MHz": 26.0, "highest_NQR_line_MHz": 4.01}, "S1": {"Vzz_1e21_V_per_m2": -3.07, "asymmetry": 0.0, "isotope": "33S", "quadrupole_coupling_size_MHz": 5.15, "highest_NQR_line_MHz": 2.58}, "S2": {"Vzz_1e21_V_per_m2": 2.2, "asymmetry": 0.59, "isotope": "33S", "quadrupole_coupling_size_MHz": 3.69, "highest_NQR_line_MHz": 1.95}}}, "ground_state": {"method": "r²SCAN", "program": "dft", "energy_above_hull_meV_per_atom": 15, "magnetic_order": "none"}, "notes_on_the_results": {"notes": ["By Löwdin's projections, Bi's p orbital along the axis of Vzz holds 0.72 electrons, and the two across it 0.70 each on average. These counts move charge from anions to cations, so they compare only between sites with like neighbours, and to about 0.03 electron. In our tests an imbalance of under 0.2 electron followed the gradient poorly.", "Where the asymmetry is near 1, Vzz's sign and axis say little.", "The remaining notes are on the crystal's structure and ground state.", "Spin–orbit coupling narrows the gap in r²SCAN little, if at all. In our tests on such compounds of Pb, Bi or Po, that gap was typically 20 to 30% narrower than HSE06's, which may itself be too wide."]}, "run_times": {"this_property": ["r²SCAN single point with electric field gradients (16 atoms, 5×5×5 k-mesh, 800 eV cutoff): 57 s on 4 vCPUs (Intel Xeon).", "r²SCAN single point (16 atoms, 5×5×5 k-mesh): 34 s on 4 vCPUs (Intel Xeon).", "Together these used 6.1 vCPU-minutes."]}}